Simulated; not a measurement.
{"formula": "Y6HfS8", "space_group": "Fm-3m", "property": "optical response and colour of a metal", "method": {"name": "r²SCAN", "program": "dft", "known_error": "In our tests on 21 metals, its reflectance near 633 nm missed the measured one by 4 percentage points in the median, but by 19 to 28 in copper, TiN and AuAl₂, and in an earlier test by 38 in VN."}, "notes": ["The spectrum is that of independent particles, without local fields or spin–orbit coupling. The free electrons' damping isn't calculated, but taken as 0.1 eV. The transitions between bands are smeared by 0.1 eV, and their lifetimes, which would smooth peaks and dips, are left out.", "A reflectance is a flat surface's at normal incidence, and the colour is that of its mirror reflection in daylight. They and ε are means over polarisations. The film is free-standing and has that mean ε, and the sunlight is AM1.5G. The sphere is far smaller than the wavelength, and a value for a range is a mean over photon energy. The dip is the lowest clear local minimum from 390 to 750 nm, and its place is only rough.", "The lowest plasmon is taken as the first energy at which ε₁ rises through zero with an ε₂ under 2, or under 5 if that zero is sharp. The strongest peak of energy loss can lie far higher."], "structure": {"cell": {"a": 10.953}, "sites": [["Y", "24d", 0, 0.25, 0.25], ["Hf", "4a", 0, 0, 0], ["S", "8c", 0.25, 0.25, 0.25], ["S", "24e", 0.2416, 0, 0]], "relaxed_in": "r²SCAN", "starting_structure": "a calculated one from the Alexandria database"}, "values": {"unscreened_plasma_energy_of_free_electrons_eV": 4.2, "lowest_plasmon_eV": 2.62, "interband_onset_eV": null, "width_of_clear_window_above_plasmon_eV": 0.0, "reflectance_percent": {"450 nm": 11, "550 nm": 40, "633 nm": 62, "650 nm": 67}, "permittivity_at_633_nm": {"ε1": -3.2, "ε2": 2.1}, "dip_in_reflectance": {"wavelength_nm": 420, "reflectance_percent": 5}, "interband_ε2": {"0.5 eV": 49, "0.75 eV": 24, "1 eV": 11, "1.25 eV": 4.6, "1.5 eV": 2.2, "2 eV": 2.0, "3 eV": 1.1, "5 eV": 2.8}, "plasmonic_quality_−ε1/ε2_at_633_nm": 1.5, "colour_CIELAB": {"L*": 70, "a*": 7, "b*": 46, "C*": 47}, "sunlight_absorbed_by_an_opaque_piece_percent": 36, "daylight_through_a_10_nm_film_percent": 78, "absorption_of_a_small_sphere_in_water_um2_per_um3": {"400 to 700 nm": 47, "700 to 1350 nm": 7.7}, "mean_interband_ε2_from_800_to_2500_nm": 14}, "ground_state": {"method": "r²SCAN", "program": "dft", "energy_above_hull_meV_per_atom": 50, "magnetic_order": "none"}, "notes_on_the_results": {"notes": ["With the transitions between bands, the lowest plasmon lies at 2.62 eV, where the mean ε₁ rises through zero and ε₂, with the free electrons' part, is 1.8.", "Up to 8 eV, the mean ε₂ of the transitions between bands has local peaks of 2.1 at 2.2 eV and 8.8 at 6.4 eV. It is already over 1 at 0.3 eV, the lowest energy that is looked at, so no onset is given. But it falls under 1 higher up. Counting only energies below 5 eV, it stays there longest from 3.14 eV, and that stretch ends at 3.55 eV. It is over 1 at the plasmon, so no clear window, in which it would stay under 1, opens there.", "Between 0.5 and 5 eV, a small sphere of it in water absorbs with its most prominent peak at 1.91 eV, where its cross-section for each volume is 101 μm² per μm³ and ε is −3.7 + 2.0i. The sphere's plasmon needs ε₁ near −3.5 and a small ε₂."]}, "run_times": {"this_property": ["r²SCAN single point with independent-particle optics (15 atoms, 6×6×6 k-mesh, 199 bands, k·p interpolation between the k-points): 74 s on 4 vCPUs (AMD EPYC)."]}}